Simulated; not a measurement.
{"series": "NH3* → NH2* + H*, on the clean faces of conductors", "what_changes": "the face", "about": "These values are gathered from the members' own records, and the series may have further members that aren't given here. A pair of members is compared in the methods that have both. The methods disagree on it if two put it in opposite orders, each by more than any stated margin, and it's otherwise too close to tell if one is within that margin. Signs are counted likewise. A percentage is null where the mean size is within the margin. Agreement between methods doesn't show that they're right.", "quantities": [{"quantity": "the reaction's energy, in eV", "methods_and_checks": ["Plane-wave PAW DFT. rev-vdW-DF2 made the structures and vibrations, from starts that learned potentials proposed, and r²SCAN+rVV10, optB88-vdW and RPBE are single points on those structures. optB88-vdW is close kin to rev-vdW-DF2, so their agreement shows little, and RPBE has no dispersion, so it binds large fragments too weakly. A star marks what is adsorbed. Each fragment is alone in its cell on a clean face, where a film that grows is crowded and rough. Energies are electronic, with no zero-point energy unless they say so. Against 9 binding energies of H, O and small molecules on Ru, Rh and Ir, derived from measurements, the mean absolute error was 0.33 eV (29% of the mean size) in rev-vdW-DF2, 0.49 (43%) in r²SCAN+rVV10, 0.33 (29%) in optB88-vdW and 0.29 (25%) in RPBE. In rev-vdW-DF2, all of them were too strong. RPBE's error is mostly that of NH₃ and two alkanes, which it binds too weakly or not at all. In rev-vdW-DF2, 7 differences between them of over 0.2 eV (0.61 on average) were 25% off, and 100% had the right sign. So rev-vdW-DF2 missed our pass mark (0.2 eV and 25%, with differences under 50% off and 85% right in sign). Trends between faces are barely tested. No measured case had a halogen, a precursor or a large ligand, or was on Mo or a compound."], "members": [{"member": "Al₃Sc(111)", "rev-vdW-DF2": -0.44, "r²SCAN+rVV10": -0.5, "optB88-vdW": -0.49, "RPBE": -0.22}, {"member": "Al₃Ta(110)", "rev-vdW-DF2": -0.28, "r²SCAN+rVV10": -0.25, "optB88-vdW": -0.35, "RPBE": -0.15}, {"member": "Al₃Ti(110)", "rev-vdW-DF2": -0.39, "r²SCAN+rVV10": -0.41, "optB88-vdW": -0.43, "RPBE": -0.16}, {"member": "C49-TiSi₂(021)", "rev-vdW-DF2": -1.04, "r²SCAN+rVV10": -1.22, "optB88-vdW": -1.04, "RPBE": -0.88}, {"member": "C54-TiSi₂(111)", "rev-vdW-DF2": -0.34, "r²SCAN+rVV10": -0.38, "optB88-vdW": -0.34, "RPBE": -0.21}, {"member": "C54-TiSi₂(131)", "rev-vdW-DF2": 0.1, "r²SCAN+rVV10": 0.15, "optB88-vdW": 0.09, "RPBE": 0.29}, {"member": "Co(0001)", "rev-vdW-DF2": -0.07, "r²SCAN+rVV10": -0.19, "optB88-vdW": -0.04, "RPBE": 0.12}, {"member": "CoAl(110)", "rev-vdW-DF2": -0.41, "r²SCAN+rVV10": -0.46, "optB88-vdW": -0.42, "RPBE": -0.22}, {"member": "CoSi(100)", "note": "NH2* has a moment, but r²SCAN+rVV10 would make the whole slab a magnet. So that method ran without spin, and its energy includes rev-vdW-DF2's change with spin, of -0.00 eV.", "rev-vdW-DF2": 0.07, "r²SCAN+rVV10": 0.05, "optB88-vdW": 0.06, "RPBE": 0.12}, {"member": "CoSi₂(110)", "rev-vdW-DF2": -0.27, "r²SCAN+rVV10": -0.44, "optB88-vdW": -0.24, "RPBE": -0.08}, {"member": "CoSi₂(111)", "rev-vdW-DF2": -0.34, "r²SCAN+rVV10": -0.49, "optB88-vdW": -0.32, "RPBE": -0.21}, {"member": "CsCl-type RuSi(110)", "rev-vdW-DF2": 0.46, "r²SCAN+rVV10": 0.5, "optB88-vdW": 0.42, "RPBE": 0.6}, {"member": "Cu(111)", "rev-vdW-DF2": 0.54, "r²SCAN+rVV10": 0.36, "optB88-vdW": 0.57, "RPBE": 0.71}, {"member": "D0₂₃-ZrAl₃(110)", "rev-vdW-DF2": -0.88, "r²SCAN+rVV10": -0.93, "optB88-vdW": -0.92, "RPBE": -0.72}, {"member": "HfN(100)", "rev-vdW-DF2": -0.43, "r²SCAN+rVV10": -0.74, "optB88-vdW": -0.59, "RPBE": -0.46}, {"member": "HfSi(210)", "rev-vdW-DF2": 0.23, "r²SCAN+rVV10": 0.3, "optB88-vdW": 0.23, "RPBE": 0.52}, {"member": "Ir(100)", "rev-vdW-DF2": -0.35, "r²SCAN+rVV10": -0.46, "optB88-vdW": -0.31, "RPBE": -0.19}, {"member": "Ir(111)", "rev-vdW-DF2": 0.3, "r²SCAN+rVV10": 0.25, "optB88-vdW": 0.33, "RPBE": 0.44}, {"member": "Ir(211)", "rev-vdW-DF2": -0.61, "r²SCAN+rVV10": -0.71, "optB88-vdW": -0.57, "RPBE": -0.53}, {"member": "IrAl(110)", "rev-vdW-DF2": -0.21, "r²SCAN+rVV10": -0.23, "optB88-vdW": -0.24, "RPBE": -0.05}, {"member": "IrSi(011)", "rev-vdW-DF2": -0.02, "r²SCAN+rVV10": -0.11, "optB88-vdW": -0.03, "RPBE": 0.01}, {"member": "MnP-type RhSi(011)", "rev-vdW-DF2": -0.02, "r²SCAN+rVV10": -0.06, "optB88-vdW": -0.13, "RPBE": -0.06}, {"member": "Mo(110)", "rev-vdW-DF2": -0.83, "r²SCAN+rVV10": -0.9, "optB88-vdW": -0.82, "RPBE": -0.65}, {"member": "Mo(111)", "rev-vdW-DF2": -0.69, "r²SCAN+rVV10": -0.8, "optB88-vdW": -0.7, "RPBE": -0.55}, {"member": "Mo(321)", "rev-vdW-DF2": -1.3, "r²SCAN+rVV10": -1.47, "optB88-vdW": -1.31, "RPBE": -1.24}, {"member": "Mo₅Si₃(110)", "rev-vdW-DF2": -0.86, "r²SCAN+rVV10": -0.89, "optB88-vdW": -0.87, "RPBE": -0.74}, {"member": "NbSi₂(10-12)", "rev-vdW-DF2": -0.83, "r²SCAN+rVV10": -0.95, "optB88-vdW": -0.82, "RPBE": -0.65}, {"member": "Ni(111)", "rev-vdW-DF2": 0.02, "r²SCAN+rVV10": -0.06, "optB88-vdW": 0.07, "RPBE": 0.22}, {"member": "NiAl(100)", "rev-vdW-DF2": -0.99, "r²SCAN+rVV10": -1.05, "optB88-vdW": -1.1, "RPBE": -0.87}, {"member": "NiAl(110)", "rev-vdW-DF2": 0.12, "r²SCAN+rVV10": 0.07, "optB88-vdW": 0.11, "RPBE": 0.32}, {"member": "NiSi(010)", "rev-vdW-DF2": -0.31, "r²SCAN+rVV10": -0.4, "optB88-vdW": -0.36, "RPBE": -0.22}, {"member": "NiSi(111)", "rev-vdW-DF2": -0.48, "r²SCAN+rVV10": -0.56, "optB88-vdW": -0.57, "RPBE": -0.49}, {"member": "NiSi₂(111)", "rev-vdW-DF2": -0.27, "r²SCAN+rVV10": -0.36, "optB88-vdW": -0.37, "RPBE": -0.27}, {"member": "Ni₂Al₃(10-11)", "rev-vdW-DF2": -0.94, "r²SCAN+rVV10": -0.99, "optB88-vdW": -1.04, "RPBE": -0.89}, {"member": "Pt(111)", "rev-vdW-DF2": 0.56, "r²SCAN+rVV10": 0.44, "optB88-vdW": 0.65, "RPBE": 0.75}, {"member": "PtSi(011)", "rev-vdW-DF2": -0.6, "r²SCAN+rVV10": -0.75, "optB88-vdW": -0.67, "RPBE": -0.65}, {"member": "Rh(100)", "rev-vdW-DF2": -0.17, "r²SCAN+rVV10": -0.27, "optB88-vdW": -0.14, "RPBE": 0.01}, {"member": "Rh(111)", "rev-vdW-DF2": 0.13, "r²SCAN+rVV10": 0.05, "optB88-vdW": 0.19, "RPBE": 0.29}, {"member": "Rh(211)", "rev-vdW-DF2": -0.35, "r²SCAN+rVV10": -0.43, "optB88-vdW": -0.32, "RPBE": -0.24}, {"member": "RhAl(110)", "rev-vdW-DF2": -0.12, "r²SCAN+rVV10": -0.17, "optB88-vdW": -0.13, "RPBE": 0.07}, {"member": "Ru(0001)", "rev-vdW-DF2": -0.18, "r²SCAN+rVV10": -0.24, "optB88-vdW": -0.12, "RPBE": -0.01}, {"member": "Ru(10-11)", "rev-vdW-DF2": -0.46, "r²SCAN+rVV10": -0.56, "optB88-vdW": -0.41, "RPBE": -0.27}, {"member": "Ru(10-15)", "rev-vdW-DF2": -0.58, "r²SCAN+rVV10": -0.64, "optB88-vdW": -0.56, "RPBE": -0.51}, {"member": "RuAl(100)", "rev-vdW-DF2": -0.37, "r²SCAN+rVV10": -0.15, "optB88-vdW": -0.5, "RPBE": -0.35}, {"member": "RuAl(110)", "rev-vdW-DF2": -0.22, "r²SCAN+rVV10": -0.36, "optB88-vdW": -0.17, "RPBE": -0.06}, {"member": "ScSi(010)", "rev-vdW-DF2": -0.74, "r²SCAN+rVV10": -0.79, "optB88-vdW": -0.84, "RPBE": -0.67}, {"member": "TaSi₂(10-12)", "rev-vdW-DF2": -0.7, "r²SCAN+rVV10": -0.84, "optB88-vdW": -0.69, "RPBE": -0.5}, {"member": "TiN(100)", "rev-vdW-DF2": 0.78, "r²SCAN+rVV10": 0.55, "optB88-vdW": 0.64, "RPBE": 0.67}, {"member": "TiSi(210)", "rev-vdW-DF2": 0.22, "r²SCAN+rVV10": 0.27, "optB88-vdW": 0.24, "RPBE": 0.43}, {"member": "Ti₅Si₃(0001)", "note": "NH3* has no spin in r²SCAN+rVV10, which would make the slab a stronger magnet. Its energy includes rev-vdW-DF2's change with spin less the clean slab's, of -0.01 eV. NH3* had the program's warning on its electronic state: unconfirmed state. H* has no spin in r²SCAN+rVV10, which would make the slab a stronger magnet. Its energy includes rev-vdW-DF2's change with spin less the clean slab's, of -0.03 eV. H* had the program's warning on its electronic state: changed order, unconfirmed state. NH2* has no spin in r²SCAN+rVV10, which would make the slab a stronger magnet. Its energy includes rev-vdW-DF2's change with spin less the clean slab's, of -0.04 eV. NH2* had the program's warning on its electronic state: unconfirmed state.", "rev-vdW-DF2": -1.66, "r²SCAN+rVV10": -1.74, "optB88-vdW": -1.64, "RPBE": -1.3}, {"member": "W(110)", "rev-vdW-DF2": -0.87, "r²SCAN+rVV10": -1.01, "optB88-vdW": -0.84, "RPBE": -0.72}, {"member": "ZrSi₂(021)", "rev-vdW-DF2": -1.08, "r²SCAN+rVV10": -1.24, "optB88-vdW": -1.07, "RPBE": -0.92}, {"member": "hexagonal MoSi₂(10-11)", "rev-vdW-DF2": -0.74, "r²SCAN+rVV10": -0.86, "optB88-vdW": -0.79, "RPBE": -0.54}, {"member": "tetragonal MoSi₂(110)", "rev-vdW-DF2": 0.08, "r²SCAN+rVV10": 0.11, "optB88-vdW": 0.06, "RPBE": 0.26}, {"member": "tetragonal MoSi₂(112)", "rev-vdW-DF2": -0.58, "r²SCAN+rVV10": -0.64, "optB88-vdW": -0.67, "RPBE": -0.58}, {"member": "β-Mo₂N(001)", "note": "NH3* had the program's warning on its electronic state: density in vacuum.", "rev-vdW-DF2": -0.25, "r²SCAN+rVV10": -0.26, "optB88-vdW": -0.2, "RPBE": -0.05}, {"member": "γ-TiAl(110)", "rev-vdW-DF2": -0.7, "r²SCAN+rVV10": -0.7, "optB88-vdW": -0.74, "RPBE": -0.42}, {"member": "δ-Ni₂Si(100)", "rev-vdW-DF2": 0.16, "r²SCAN+rVV10": 0.1, "optB88-vdW": 0.2, "RPBE": 0.32}, {"member": "ε-TaN(10-11)", "rev-vdW-DF2": -1.23, "r²SCAN+rVV10": -1.3, "optB88-vdW": -1.26, "RPBE": -1.04}, {"member": "η₂-CuAl(001)", "rev-vdW-DF2": -0.35, "r²SCAN+rVV10": -0.2, "optB88-vdW": -0.5, "RPBE": -0.24}, {"member": "θ-CuAl₂(001)", "rev-vdW-DF2": -0.43, "r²SCAN+rVV10": -0.56, "optB88-vdW": -0.52, "RPBE": -0.3}, {"member": "θ-CuAl₂(101)", "rev-vdW-DF2": -0.33, "r²SCAN+rVV10": -0.52, "optB88-vdW": -0.38, "RPBE": -0.24}], "agreement": {"margin": 0.05, "all methods but RPBE": {"on_each_member's_sign": {"agree": 56, "disagree": 1, "too_close_to_tell": 5}, "on_each_pair's_order": {"agree": 1640, "disagree": 51, "too_close_to_tell": 200}}, "all methods": {"on_each_member's_sign": {"agree": 51, "disagree": 3, "too_close_to_tell": 8}, "on_each_pair's_order": {"agree": 1605, "disagree": 75, "too_close_to_tell": 211}}, "r²SCAN+rVV10 against rev-vdW-DF2": {"on_each_member's_sign": {"agree": 57, "disagree": 0, "too_close_to_tell": 5}, "on_each_pair's_order": {"agree": 1691, "disagree": 22, "too_close_to_tell": 178}, "mean_difference": -0.0726, "mean_absolute_difference_as_percent_of_the_mean_size": 19.2, "mean_absolute_difference_in_changes_between_members_as_percent_of_their_mean_size": 16.7}, "optB88-vdW against rev-vdW-DF2": {"on_each_member's_sign": {"agree": 58, "disagree": 0, "too_close_to_tell": 4}, "on_each_pair's_order": {"agree": 1710, "disagree": 4, "too_close_to_tell": 177}, "mean_difference": -0.019, "mean_absolute_difference_as_percent_of_the_mean_size": 9.6, "mean_absolute_difference_in_changes_between_members_as_percent_of_their_mean_size": 12.2}, "RPBE against rev-vdW-DF2": {"on_each_member's_sign": {"agree": 53, "disagree": 2, "too_close_to_tell": 7}, "on_each_pair's_order": {"agree": 1679, "disagree": 22, "too_close_to_tell": 190}, "mean_difference": 0.135, "mean_absolute_difference_as_percent_of_the_mean_size": 29.4, "mean_absolute_difference_in_changes_between_members_as_percent_of_their_mean_size": 17.3}}}, {"quantity": "the barrier, as the rise from the reactants to the highest of them, the top and the products, in eV", "methods_and_checks": ["Plane-wave PAW DFT. rev-vdW-DF2 made the structures and vibrations, from starts that learned potentials proposed, and r²SCAN+rVV10, optB88-vdW and RPBE are single points on those structures. optB88-vdW is close kin to rev-vdW-DF2, so their agreement shows little, and RPBE has no dispersion, so it binds large fragments too weakly. A star marks what is adsorbed. Each fragment is alone in its cell on a clean face, where a film that grows is crowded and rough. Energies are electronic, with no zero-point energy unless they say so. Against 15 barriers of small molecules on Ru, Rh, Ir and NiAl, derived from measurements (three are those of functionals that match molecular beams, one of them RPBE), the mean absolute error was 0.41 eV (46% of the mean size) in rev-vdW-DF2, 0.50 (55%) in r²SCAN+rVV10, 0.35 (39%) in optB88-vdW and 0.16 (18%) in RPBE. On average rev-vdW-DF2 put the 7 from the gas 0.56 eV (77%) too low, the 5 splittings on the surface 0.29 eV (31%) too low and the 3 recombinations 0.28 eV (22%) too high. In rev-vdW-DF2, 29 differences between them of over 0.2 eV (0.87 on average) were 58% off, and 86% had the right sign. So rev-vdW-DF2 missed our pass mark (0.2 eV and 25%, with differences under 50% off and 85% right in sign). RPBE met it. Trends between faces are barely tested. No measured case had a halogen, a precursor or a large ligand, or was on Mo or a silicide."], "members": [{"member": "Al₃Sc(111)", "rev-vdW-DF2": 1.22, "r²SCAN+rVV10": 1.26, "optB88-vdW": 1.25, "RPBE": 1.39}, {"member": "Al₃Ta(110)", "note": "The minimum just after the top lies 0.30 eV below the products apart, so the way back from there is that much higher.", "rev-vdW-DF2": 1.19, "r²SCAN+rVV10": 1.27, "optB88-vdW": 1.19, "RPBE": 1.3}, {"member": "Al₃Ti(110)", "rev-vdW-DF2": 1.16, "r²SCAN+rVV10": 1.28, "optB88-vdW": 1.16, "RPBE": 1.33}, {"member": "C49-TiSi₂(021)", "rev-vdW-DF2": 0.57, "r²SCAN+rVV10": 0.53, "optB88-vdW": 0.64, "RPBE": 0.72}, {"member": "C54-TiSi₂(111)", "rev-vdW-DF2": 0.92, "r²SCAN+rVV10": 0.96, "optB88-vdW": 0.95, "RPBE": 1.02}, {"member": "C54-TiSi₂(131)", "rev-vdW-DF2": 1.05, "r²SCAN+rVV10": 1.13, "optB88-vdW": 1.05, "RPBE": 1.12}, {"member": "Co(0001)", "rev-vdW-DF2": 1.14, "r²SCAN+rVV10": 1.14, "optB88-vdW": 1.2, "RPBE": 1.34}, {"member": "CoAl(110)", "rev-vdW-DF2": 0.92, "r²SCAN+rVV10": 0.95, "optB88-vdW": 0.94, "RPBE": 1.08}, {"member": "CoSi(100)", "note": "NH2* has a moment, but r²SCAN+rVV10 would make the whole slab a magnet. So that method ran without spin, and its energy includes rev-vdW-DF2's change with spin, of -0.00 eV.", "rev-vdW-DF2": 1.18, "r²SCAN+rVV10": 1.23, "optB88-vdW": 1.24, "RPBE": 1.32}, {"member": "CoSi₂(110)", "rev-vdW-DF2": 1.01, "r²SCAN+rVV10": 0.92, "optB88-vdW": 1.1, "RPBE": 1.2}, {"member": "CoSi₂(111)", "note": "The top has a second imaginary mode, of 84i cm⁻¹, so a lower structure may lie near.", "rev-vdW-DF2": 0.94, "r²SCAN+rVV10": 1.0, "optB88-vdW": 0.97, "RPBE": 1.02}, {"member": "CsCl-type RuSi(110)", "rev-vdW-DF2": 1.44, "r²SCAN+rVV10": 1.62, "optB88-vdW": 1.37, "RPBE": 1.46}, {"member": "Cu(111)", "rev-vdW-DF2": 1.65, "r²SCAN+rVV10": 1.64, "optB88-vdW": 1.69, "RPBE": 1.77}, {"member": "D0₂₃-ZrAl₃(110)", "rev-vdW-DF2": 1.04, "r²SCAN+rVV10": 1.16, "optB88-vdW": 1.0, "RPBE": 1.1}, {"member": "HfN(100)", "rev-vdW-DF2": 1.02, "r²SCAN+rVV10": 0.99, "optB88-vdW": 1.06, "RPBE": 1.06}, {"member": "HfSi(210)", "rev-vdW-DF2": 1.18, "r²SCAN+rVV10": 1.28, "optB88-vdW": 1.21, "RPBE": 1.27}, {"member": "Ir(100)", "rev-vdW-DF2": 1.06, "r²SCAN+rVV10": 1.04, "optB88-vdW": 1.11, "RPBE": 1.21}, {"member": "Ir(111)", "rev-vdW-DF2": 1.32, "r²SCAN+rVV10": 1.41, "optB88-vdW": 1.33, "RPBE": 1.38}, {"member": "Ir(211)", "rev-vdW-DF2": 0.92, "r²SCAN+rVV10": 0.9, "optB88-vdW": 0.96, "RPBE": 0.99}, {"member": "IrAl(110)", "rev-vdW-DF2": 1.06, "r²SCAN+rVV10": 1.24, "optB88-vdW": 0.99, "RPBE": 1.09}, {"member": "IrSi(011)", "rev-vdW-DF2": 0.73, "r²SCAN+rVV10": 0.77, "optB88-vdW": 0.77, "RPBE": 0.81}, {"member": "MnP-type RhSi(011)", "rev-vdW-DF2": 0.83, "r²SCAN+rVV10": 0.88, "optB88-vdW": 0.85, "RPBE": 0.91}, {"member": "Mo(110)", "rev-vdW-DF2": 0.76, "r²SCAN+rVV10": 0.78, "optB88-vdW": 0.82, "RPBE": 0.92}, {"member": "Mo(111)", "rev-vdW-DF2": 0.8, "r²SCAN+rVV10": 0.83, "optB88-vdW": 0.84, "RPBE": 0.96}, {"member": "Mo(321)", "rev-vdW-DF2": 0.65, "r²SCAN+rVV10": 0.62, "optB88-vdW": 0.68, "RPBE": 0.74}, {"member": "Mo₅Si₃(110)", "rev-vdW-DF2": 0.88, "r²SCAN+rVV10": 0.93, "optB88-vdW": 0.92, "RPBE": 0.99}, {"member": "NbSi₂(10-12)", "rev-vdW-DF2": 1.0, "r²SCAN+rVV10": 1.02, "optB88-vdW": 1.07, "RPBE": 1.16}, {"member": "Ni(111)", "rev-vdW-DF2": 1.26, "r²SCAN+rVV10": 1.28, "optB88-vdW": 1.32, "RPBE": 1.45}, {"member": "NiAl(100)", "rev-vdW-DF2": 0.83, "r²SCAN+rVV10": 0.96, "optB88-vdW": 0.79, "RPBE": 0.9}, {"member": "NiAl(110)", "rev-vdW-DF2": 1.14, "r²SCAN+rVV10": 1.2, "optB88-vdW": 1.14, "RPBE": 1.26}, {"member": "NiSi(010)", "rev-vdW-DF2": 0.62, "r²SCAN+rVV10": 0.62, "optB88-vdW": 0.61, "RPBE": 0.65}, {"member": "NiSi(111)", "rev-vdW-DF2": 0.72, "r²SCAN+rVV10": 0.78, "optB88-vdW": 0.71, "RPBE": 0.77}, {"member": "NiSi₂(111)", "rev-vdW-DF2": 0.86, "r²SCAN+rVV10": 0.94, "optB88-vdW": 0.84, "RPBE": 0.94}, {"member": "Ni₂Al₃(10-11)", "rev-vdW-DF2": 0.83, "r²SCAN+rVV10": 0.96, "optB88-vdW": 0.79, "RPBE": 0.88}, {"member": "Pt(111)", "rev-vdW-DF2": 1.38, "r²SCAN+rVV10": 1.41, "optB88-vdW": 1.38, "RPBE": 1.41}, {"member": "PtSi(011)", "rev-vdW-DF2": 0.86, "r²SCAN+rVV10": 0.9, "optB88-vdW": 0.87, "RPBE": 0.88}, {"member": "Rh(100)", "rev-vdW-DF2": 0.98, "r²SCAN+rVV10": 0.96, "optB88-vdW": 1.03, "RPBE": 1.15}, {"member": "Rh(111)", "rev-vdW-DF2": 1.37, "r²SCAN+rVV10": 1.38, "optB88-vdW": 1.42, "RPBE": 1.52}, {"member": "Rh(211)", "rev-vdW-DF2": 0.86, "r²SCAN+rVV10": 0.86, "optB88-vdW": 0.91, "RPBE": 0.97}, {"member": "RhAl(110)", "rev-vdW-DF2": 1.14, "r²SCAN+rVV10": 1.28, "optB88-vdW": 1.1, "RPBE": 1.21}, {"member": "Ru(0001)", "rev-vdW-DF2": 1.21, "r²SCAN+rVV10": 1.24, "optB88-vdW": 1.27, "RPBE": 1.36}, {"member": "Ru(10-11)", "rev-vdW-DF2": 0.87, "r²SCAN+rVV10": 0.86, "optB88-vdW": 0.93, "RPBE": 1.05}, {"member": "Ru(10-15)", "rev-vdW-DF2": 0.84, "r²SCAN+rVV10": 0.86, "optB88-vdW": 0.89, "RPBE": 0.94}, {"member": "RuAl(100)", "rev-vdW-DF2": 1.01, "r²SCAN+rVV10": 1.09, "optB88-vdW": 1.03, "RPBE": 1.11}, {"member": "RuAl(110)", "rev-vdW-DF2": 1.14, "r²SCAN+rVV10": 1.2, "optB88-vdW": 1.17, "RPBE": 1.31}, {"member": "ScSi(010)", "rev-vdW-DF2": 1.08, "r²SCAN+rVV10": 1.15, "optB88-vdW": 1.07, "RPBE": 1.13}, {"member": "TaSi₂(10-12)", "rev-vdW-DF2": 1.05, "r²SCAN+rVV10": 1.05, "optB88-vdW": 1.07, "RPBE": 1.12}, {"member": "TiN(100)", "rev-vdW-DF2": 1.06, "r²SCAN+rVV10": 1.03, "optB88-vdW": 1.08, "RPBE": 1.1}, {"member": "TiSi(210)", "rev-vdW-DF2": 1.28, "r²SCAN+rVV10": 1.37, "optB88-vdW": 1.3, "RPBE": 1.34}, {"member": "Ti₅Si₃(0001)", "note": "NH3* has no spin in r²SCAN+rVV10, which would make the slab a stronger magnet. Its energy includes rev-vdW-DF2's change with spin less the clean slab's, of -0.01 eV. NH3* had the program's warning on its electronic state: unconfirmed state. H* has no spin in r²SCAN+rVV10, which would make the slab a stronger magnet. Its energy includes rev-vdW-DF2's change with spin less the clean slab's, of -0.03 eV. H* had the program's warning on its electronic state: changed order, unconfirmed state. NH2* has no spin in r²SCAN+rVV10, which would make the slab a stronger magnet. Its energy includes rev-vdW-DF2's change with spin less the clean slab's, of -0.04 eV. NH2* had the program's warning on its electronic state: unconfirmed state. The top has no spin in r²SCAN+rVV10, which would make the slab a stronger magnet. Its energy includes rev-vdW-DF2's change with spin less the clean slab's, of -0.03 eV. The top had the program's warning on its electronic state: unconfirmed state.", "rev-vdW-DF2": 0.67, "r²SCAN+rVV10": 0.74, "optB88-vdW": 0.73, "RPBE": 0.93}, {"member": "W(110)", "rev-vdW-DF2": 0.86, "r²SCAN+rVV10": 0.85, "optB88-vdW": 0.92, "RPBE": 1.0}, {"member": "ZrSi₂(021)", "rev-vdW-DF2": 0.84, "r²SCAN+rVV10": 0.85, "optB88-vdW": 0.92, "RPBE": 1.0}, {"member": "hexagonal MoSi₂(10-11)", "rev-vdW-DF2": 0.89, "r²SCAN+rVV10": 0.93, "optB88-vdW": 0.88, "RPBE": 0.95}, {"member": "tetragonal MoSi₂(110)", "rev-vdW-DF2": 1.57, "r²SCAN+rVV10": 1.7, "optB88-vdW": 1.58, "RPBE": 1.64}, {"member": "tetragonal MoSi₂(112)", "rev-vdW-DF2": 0.87, "r²SCAN+rVV10": 0.93, "optB88-vdW": 0.87, "RPBE": 0.96}, {"member": "β-Mo₂N(001)", "note": "NH3* had the program's warning on its electronic state: density in vacuum.", "rev-vdW-DF2": 1.12, "r²SCAN+rVV10": 1.17, "optB88-vdW": 1.15, "RPBE": 1.24}, {"member": "γ-TiAl(110)", "rev-vdW-DF2": 0.91, "r²SCAN+rVV10": 1.01, "optB88-vdW": 0.91, "RPBE": 1.11}, {"member": "δ-Ni₂Si(100)", "rev-vdW-DF2": 1.46, "r²SCAN+rVV10": 1.52, "optB88-vdW": 1.5, "RPBE": 1.66}, {"member": "ε-TaN(10-11)", "rev-vdW-DF2": 0.82, "r²SCAN+rVV10": 0.83, "optB88-vdW": 0.85, "RPBE": 0.94}, {"member": "η₂-CuAl(001)", "rev-vdW-DF2": 0.95, "r²SCAN+rVV10": 1.2, "optB88-vdW": 0.86, "RPBE": 1.06}, {"member": "θ-CuAl₂(001)", "rev-vdW-DF2": 0.89, "r²SCAN+rVV10": 0.93, "optB88-vdW": 0.86, "RPBE": 0.97}, {"member": "θ-CuAl₂(101)", "rev-vdW-DF2": 0.94, "r²SCAN+rVV10": 1.07, "optB88-vdW": 0.94, "RPBE": 1.04}], "agreement": {"margin": 0.05, "all methods but RPBE": {"on_each_member's_sign": {"agree": 62, "disagree": 0}, "on_each_pair's_order": {"agree": 1398, "disagree": 73, "too_close_to_tell": 420}}, "all methods": {"on_each_member's_sign": {"agree": 62, "disagree": 0}, "on_each_pair's_order": {"agree": 1347, "disagree": 95, "too_close_to_tell": 449}}, "r²SCAN+rVV10 against rev-vdW-DF2": {"on_each_member's_sign": {"agree": 62, "disagree": 0}, "on_each_pair's_order": {"agree": 1491, "disagree": 17, "too_close_to_tell": 383}, "mean_difference": 0.0495, "mean_absolute_difference_as_percent_of_the_mean_size": 5.9, "mean_absolute_difference_in_changes_between_members_as_percent_of_their_mean_size": 26.2}, "optB88-vdW against rev-vdW-DF2": {"on_each_member's_sign": {"agree": 62, "disagree": 0}, "on_each_pair's_order": {"agree": 1523, "disagree": 5, "too_close_to_tell": 363}, "mean_difference": 0.0198, "mean_absolute_difference_as_percent_of_the_mean_size": 3.5, "mean_absolute_difference_in_changes_between_members_as_percent_of_their_mean_size": 16.6}, "RPBE against rev-vdW-DF2": {"on_each_member's_sign": {"agree": 62, "disagree": 0}, "on_each_pair's_order": {"agree": 1492, "disagree": 8, "too_close_to_tell": 391}, "mean_difference": 0.11, "mean_absolute_difference_as_percent_of_the_mean_size": 10.8, "mean_absolute_difference_in_changes_between_members_as_percent_of_their_mean_size": 24.4}}}]}